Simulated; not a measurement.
{"formula": "CuSiF6·4H2O", "space_group": "P2_1/c", "property": "electric field gradients and quadrupole couplings", "method": {"name": "r²SCAN+U+rVV10 (U = 3 eV on Cu)", "program": "dft", "known_error": "In our tests on 74 crystals, none a known magnet or with a U, 83 quadrupole couplings lay typically 10% from the measured ones, but small ones can be far off, and in four salts with nearly degenerate d orbitals Fe's Mössbauer splittings were mostly 1.6 to 3 times too large."}, "notes": ["The gradients are for atoms at rest. Vzz is the tensor's principal value of largest size. A coupling is the size of eQVzz/h, for the isotope's tabulated quadrupole moment Q (Stone, IAEA, INDC(NDS)-0833, 2021). A site's number counts its element's sites in the structure's order.", "The gradients are those of the magnetic state, whose order, uneven filling of the orbitals or slight distortion can give a site a gradient or an asymmetry that the structure's symmetry forbids. Where it makes a site's atoms differ, the largest is given. An NQR line leaves out the hyperfine field of that order, which would split it.", "Our tests had no ²H. Where water or a CH₃, NH₃ or NH₄ group turns, a measured coupling is an average, and can be far smaller.", "The remaining notes are on the crystal's structure and ground state.", "In our tests on five chlorides and bromides, the gap in r²SCAN with a U was up to 1.5 eV too narrow. We have tested no fluoride, whose gap may be several eV too narrow.", "r²SCAN+U+rVV10 can choose the wrong magnetic order, or give one to a crystal that really has none."], "caution": "Some of these results are doubtful; see the notes after them.", "structure": {"cell": {"a": 6.194, "b": 9.251, "c": 6.424, "beta": 111.23}, "sites": [["Cu", "2a", 0, 0, 0], ["H", "4e", 0.0234, 0.2167, 0.2658], ["H", "4e", 0.2073, 0.7247, 0.4438], ["H", "4e", 0.2559, 0.0973, 0.7973], ["H", "4e", 0.3357, 0.1599, 0.0475], ["Si", "2d", 0.5, 0, 0.5], ["O", "4e", 0.0948, 0.6582, 0.3454], ["O", "4e", 0.2022, 0.1333, 0.9153], ["F", "4e", 0.2748, 0.0698, 0.5568], ["F", "4e", 0.3124, 0.5837, 0.773], ["F", "4e", 0.5017, 0.1486, 0.3446]], "relaxed_in": "r²SCAN+U+rVV10 (U = 3 eV on Cu)", "starting_structure": "a calculated one from the Materials Project"}, "values": {"sites": {"Cu": {"Vzz_1e21_V_per_m2": -20.8, "asymmetry": 0.03, "Vzz_axis": "at 88° to its shortest bond (to O)", "isotope": "63Cu", "quadrupole_coupling_size_MHz": 110, "highest_NQR_line_MHz": 55.2}, "H1": {"Vzz_1e21_V_per_m2": 3.43, "asymmetry": 0.12, "isotope": "2H", "quadrupole_coupling_size_MHz": 0.237, "highest_NQR_line_MHz": 0.185}, "H2": {"Vzz_1e21_V_per_m2": 3.9, "asymmetry": 0.11, "isotope": "2H", "quadrupole_coupling_size_MHz": 0.269, "highest_NQR_line_MHz": 0.21}, "H3": {"Vzz_1e21_V_per_m2": 3.07, "asymmetry": 0.11, "isotope": "2H", "quadrupole_coupling_size_MHz": 0.212, "highest_NQR_line_MHz": 0.165}, "H4": {"Vzz_1e21_V_per_m2": 3.56, "asymmetry": 0.11, "isotope": "2H", "quadrupole_coupling_size_MHz": 0.246, "highest_NQR_line_MHz": 0.191}, "Si": {"Vzz_1e21_V_per_m2": -0.11, "asymmetry": 0.98}, "O1": {"Vzz_1e21_V_per_m2": -14.6, "asymmetry": 0.62, "isotope": "17O", "quadrupole_coupling_size_MHz": 9.03, "highest_NQR_line_MHz": 2.54}, "O2": {"Vzz_1e21_V_per_m2": -12.0, "asymmetry": 0.73, "isotope": "17O", "quadrupole_coupling_size_MHz": 7.44, "highest_NQR_line_MHz": 2.06}, "F1": {"Vzz_1e21_V_per_m2": 11.8, "asymmetry": 0.27}, "F2": {"Vzz_1e21_V_per_m2": 11.5, "asymmetry": 0.16}, "F3": {"Vzz_1e21_V_per_m2": 11.3, "asymmetry": 0.3}}}, "ground_state": {"method": "r²SCAN+U+rVV10", "program": "dft", "energy_above_hull_meV_per_atom": 0, "magnetic_order": "ferromagnetic", "kind_of_order_is_decided_in_this_method": false}, "notes_on_the_results": {"notes": ["Among the atoms of Cu, Vzz lies along 2 different directions.", "By Löwdin's projections, Cu's d orbitals hold 9.20 electrons, and dxy + dx²−y² − (dxz + dyz)/2 − dz² is −0.74, with z along the axis of Vzz. These counts move charge from anions to cations, so they compare only between sites with like neighbours, and to about 0.03 electron. A positive imbalance makes Vzz more positive, but uneven p orbitals, which aren't counted, often outweigh it.", "Where the asymmetry is near 1, Vzz's sign and axis say little.", "The remaining notes are on the crystal's structure and ground state.", "The magnetic order is undecided, since the lowest states are too close to rank with confidence.", "The electrons with a U may settle in several states, and this is the lowest that a search found in this cell."]}, "run_times": {"this_property": ["r²SCAN+U+rVV10 single point with electric field gradients (40 atoms, 108 k-points, spin-polarised): 51 s on 16 vCPUs (AMD EPYC).", "r²SCAN+U+rVV10 single point (40 atoms, 108 k-points, spin-polarised): 71 s on 16 vCPUs (AMD EPYC).", "Together these used 33 vCPU-minutes."]}}